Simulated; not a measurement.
{"formula": "Hf4Fe3Ir", "space_group": "Pmmm", "property": "plasma frequency and Fermi velocity", "method": {"name": "r²SCAN", "program": "The DFT code and BoltzTraP2 26.3.1", "known_error": "In our tests on 28 metals, its plasma frequencies missed the measured ones by 13% in the median and were mostly too high, most of all in the magnets Fe and FeSn, at 1.7 and 2.6 times the measured."}, "notes": ["BoltzTraP2 interpolated the bands from 1647 irreducible k-points. The sums over the Fermi surface are at 300 K, without spin–orbit coupling, averaged over magnetic domains. The plasma frequency is Drude's, unscreened. All electrons are taken to have one mean free path λ, which isn't calculated. Correlations that make electrons heavier are left out.", "These are the figures of the magnetic order that is given, and can change much with that order.", "The remaining notes are on the crystal's structure and ground state.", "r²SCAN puts the magnetic metals Cr, Fe and Co too low in energy beside many of their compounds, so one that has been made can seem unstable, most of all where that element is among its competing phases.", "r²SCAN can give a metal moments that are too large, or that the real one lacks, and can choose the wrong order."], "caution": "The crystal's structure or ground state is in some doubt; see the notes after the results.", "values": {"plasma_frequency_eV": 3.63, "rms_fermi_velocity_1e5_m_per_s": 4.35, "resistivity_times_mean_free_path_1e-16_ohm_m2": 17.2, "lowest_plasma_frequency_eV": 3.21, "highest_plasma_frequency_eV": 4.29, "resistivity_times_mean_free_path_along_best_axis_1e-16_ohm_m2": 12.3, "resistivity_times_mean_free_path_along_worst_axis_1e-16_ohm_m2": 22.0}, "structure": {"cell": {"a": 3.199, "b": 4.494, "c": 8.943}, "sites": [["Hf", "1a", 0, 0, 0], ["Hf", "1c", 0, 0, 0.5], ["Hf", "2r", 0, 0.5, 0.2411], ["Fe", "1f", 0.5, 0.5, 0], ["Fe", "2s", 0.5, 0, 0.2508], ["Ir", "1h", 0.5, 0.5, 0.5]], "relaxed_in": "r²SCAN", "starting_structure": "a calculated one from the Alexandria database"}, "ground_state": {"method": "r²SCAN", "program": "dft", "energy_above_hull_meV_per_atom": 68, "magnetic_order": "antiferromagnetic"}, "notes_on_the_results": {"notes": ["The plasma frequency is 4.29 eV along a, 3.29 along b and 3.21 along c, with a root mean square of 3.63. On their own k-mesh, these sums have 0.43 states per eV and atom at the Fermi level.", "The resistivity times λ is 12.3 × 10⁻¹⁶ Ω m² along a, 20.9 along b and 22.0 along c, with a harmonic mean of 17.2.", "The remaining notes are on the crystal's structure and ground state.", "In its magnetic order, a distortion strains the crystal by up to 0.9% and shifts atoms by up to 0.01 Å, which is averaged out in the structure that is given."]}, "run_times": {"this_property": ["r²SCAN single point with band energies, 12 runs (16 atoms, 400 k-points, spin-polarised): from 70 s (bands at 85 k-points) to 4.0 min (bands at 330 k-points) on 16 vCPUs, summing to 26 min.", "BoltzTraP2, band interpolation and Boltzmann transport, 4 runs (16 atoms): from 4 s (20 bands, 85 irreducible k-points) to 12 s (22 bands, 1,647 irreducible k-points) on 4 vCPUs, summing to 29 s.", "Together these used 6.9 vCPU-hours."]}}